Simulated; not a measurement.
{"formula": "Sr2YTaO6", "space_group": "P2_1/c", "property": "the electronic and static permittivities, Born charges and optical vibrations at Γ", "method": {"name": "a repeat of the dielectric response, starting from the crystal as relaxed in r²SCAN", "program": "VASP 6.6.1", "run_in": "r²SCAN", "the_first_calculation_was_run_in": "r²SCAN", "as_run": ["VASP calculated the response to a field from finite fields, and the vibrations at Γ from displacements in r²SCAN, for the crystal as our DFT code relaxed it."], "by_quantity": ["birefringence: r²SCAN, of the electrons alone, at long wavelengths; in size", "refractive index: r²SCAN, of the electrons alone, at long wavelengths"], "the_first_calculation_in_general": "Perturbation theory gives the electronic permittivity and, except in most magnets, the Born charges. Where it can't take the ground state's functional, another stands in. Harmonic vibrations give the ions' part. Against measurements, r²SCAN's electronic permittivity was typically 5% off (HSE06's 2%), at worst 31% high or 66% low, and the top frequency 3%. Across 120 crystals, r²SCAN's static permittivity was typically 4% off below 20, and 21% above. Our DFT code gives the electrons' response and force constants. A repeat uses VASP. Our own scripts take slopes where runs give only forces or Berry phases, impose symmetry and sum rules, find the modes, and apply Gonze and Lee's formulas.", "caveats": ["VASP's response to a field is on a fixed k-mesh, and unlike our DFT code's has no test of its own error."]}, "notes": ["VASP calculated the response to a field from finite fields, and the vibrations at Γ from displacements in r²SCAN, for the crystal as our DFT code relaxed it.", "VASP's response to a field is on a fixed k-mesh, and unlike our DFT code's has no test of its own error. We set its finite fields up to 2.5 times as strong as those from which VASP warns of tunnelling."], "values": {"electronic_permittivity": 4.03, "static_permittivity": 25.7, "refractive_index": 2.007, "birefringence": 0.01, "lowest_optical_vibration_at_Γ_in_cm⁻¹": 87, "highest_vibration_at_Γ_without_the_longitudinal_shift_in_cm⁻¹": 804, "highest_vibration_at_Γ_with_the_longitudinal_shift_in_cm⁻¹": 804}, "structure": {"cell": {"a": 5.808, "b": 5.883, "c": 10.069, "beta": 125.03}, "sites": [["Sr", "4e", 0.258, 0.0362, 0.7497], ["Y", "2a", 0, 0, 0], ["Ta", "2d", 0.5, 0, 0.5], ["O", "4e", 0.1848, 0.0237, 0.2655], ["O", "4e", 0.2678, 0.6973, 0.041], ["O", "4e", 0.3502, 0.226, 0.0447]], "relaxed_in": "r²SCAN", "starting_structure": "a measured one from the Crystallography Open Database"}, "notes_on_the_results": {"notes": ["Electronic permittivity ε∞, with the ions held: 4.03 along b, and from 4.01 to 4.05 in the plane of a and c, with a mean of 4.03. Well below the gap and above the vibrations, the mean gives a refractive index of 2.007, and the birefringence is 0.010.", "Born charges in e, as means over directions: Sr +2.47, Y +4.43, Ta +6.56, O1 −2.66 (principal values −4.30, −1.95 and −1.73), O2 −2.65 (principal values −4.30, −1.89 and −1.77), O3 −2.65 (principal values −4.33, −1.86 and −1.78).", "Static permittivity, with the ions free and the cell held: 25.5 along b, and from 23.8 to 27.9 in the plane of a and c, with a mean of 25.7. Of the 21.7 that the ions add to the mean, 2.60 comes from the vibration at 207 cm⁻¹ (kinetic energy 50% Y, 36% O and 10% Ta), 1.90 from that at 203 cm⁻¹ (41% Y, 41% O and 10% Ta) and 1.90 from that at 126 cm⁻¹ (51% Sr, 22% Ta, 15% O and 12% Y). The lowest vibration that adds 0.1 or more is at 94 cm⁻¹ (65% Sr and 28% Ta), and adds 0.31. The polar vibrations' mean frequency, weighted by what each adds and taken over inverse squares, is 170 cm⁻¹.", "Optical vibrations at Γ, without the longitudinal shift, run from 87 to 804 cm⁻¹, and number 57. The lowest one's kinetic energy is 40% Ta, 37% Sr and 16% O, and the highest one's 100% O. With the field that a long polar wave brings, the polar vibrations reach 705 cm⁻¹ at most, so the highest frequency is still the 804 of one that isn't polar."]}, "run_times": {"this_calculation": ["VASP, r²SCAN finite-field permittivity and Born charges with their ground state (20 atoms, 48 k-points): 60 min on 16 vCPUs (Intel Xeon).", "VASP, r²SCAN forces in one displaced cell for Γ phonons, 30 runs (20 atoms, 36 k-points): 2.2 to 8.7 min each on 16 vCPUs, summing to 92 min.", "Together these used 41 vCPU-hours."]}}